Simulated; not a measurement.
{"formula": "NiMn(PO4)2", "space_group": "P2_1/m", "property": "band gap and magnetic moments under pressure", "method": {"name": "r²SCAN+U (U = 2.4 eV on Ni and 1.7 eV on Mn), from cells of slightly less and more volume with the shape and atoms relaxed, at 0 K", "program": "dft", "known_error": "In our tests of r²SCAN on nine mostly stiff crystals without moments, the gap's dE/d ln V was on average 1.0 eV from the measured one and its dE/dP 7 meV per GPa, though a soft crystal's error per GPa can be many times that, and those tests say nothing of a magnet's slopes."}, "notes": ["The remaining notes are on the crystal's structure and ground state.", "In our tests on oxides, the gap in r²SCAN with a U missed measured ones by 0.5 eV on average, and was about as often too wide as too narrow.", "r²SCAN+U can choose the wrong magnetic order, or give one to a crystal that really has none."], "structure": {"cell": {"a": 4.678, "b": 5.632, "c": 9.691, "beta": 90.4}, "sites": [["Ni", "2e", 0.0553, 0.25, 0.234], ["Mn", "2e", 0.4525, 0.25, 0.7243], ["P", "2e", 0.5981, 0.25, 0.4163], ["P", "2e", 0.8827, 0.25, 0.9061], ["O", "2e", 0.2013, 0.25, 0.8738], ["O", "2e", 0.2806, 0.25, 0.4031], ["O", "2e", 0.6882, 0.25, 0.5697], ["O", "2e", 0.8382, 0.25, 0.0581], ["O", "4f", 0.2826, 0.5441, 0.1712], ["O", "4f", 0.2543, 0.535, 0.6596]], "relaxed_in": "r²SCAN+U (U = 2.4 eV on Ni and 1.7 eV on Mn)", "starting_structure": "a calculated one from the Materials Project"}, "values": {"gap_slope_with_pressure_meV_per_GPa": 35.2, "gap_slope_with_log_volume_eV": -2.91, "least_direct_gap_slope_with_log_volume_eV": -1.3, "log_moment_slope_with_log_volume": 0.31, "hydrostatic_bulk_modulus_GPa": 82.6}, "ground_state": {"method": "r²SCAN+U", "program": "dft", "energy_above_hull_meV_per_atom": 48, "band_gap_eV": 1.05, "magnetic_order": "antiferromagnetic"}, "notes_on_the_results": {"notes": ["With 2% less and more volume (steps of 0.02 in ln V), and the shape and atoms relaxed, in the same magnetic order, the pressure changes by +1.72 and −1.58 GPa, which is a bulk modulus of 82.6 GPa. Each 1% of volume changes a by 0.33%, b by 0.38% and c by 0.28%, and the angles too.", "The r²SCAN+U gap changes by +56 meV when squeezed and by −60 meV when stretched, so dE/d ln V is −2.91 eV and dE/dP is 35.2 meV per GPa.", "The least direct gap changes by +24 meV when squeezed and by −28 meV when stretched, so its dE/d ln V is −1.30 eV and its dE/dP is 15.8 meV per GPa.", "The integral of the spin density's size, which is 0.46 μB per atom, changes by −0.57% when squeezed and by +0.66% when stretched, so d ln m/d ln V is 0.31."]}, "run_times": {"this_property": ["r²SCAN+U relaxation in a fixed cell, 7 runs (24 atoms, 150 k-points, spin-polarised): from 56 s (4 steps) to 2.8 min (6 steps) on 16 vCPUs, summing to 11 min.", "r²SCAN+U single point with band energies, 3 runs (24 atoms, 150 k-points, bands at 43 k-points, spin-polarised): 22 to 73 s each on 16 vCPUs, summing to 2.7 min.", "Together these used 3.6 vCPU-hours."]}}